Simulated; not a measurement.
{"film": "amorphous In–Ga–Zn oxide (In:Ga:Zn = 3:1:2)", "defect": "an oxygen vacancy", "method": "Plane-wave PAW DFT in VASP 6.6.1, with the potentials In_d, Ga_d_GW, Zn, O and H, at 450 eV, in a periodic amorphous cell of about 72 metal atoms, made self-consistent at the one k-point (¼, ¼, ¼). Each run begins with a rough one in PBEsol, which in a charged cell gives a BRMIX warning, as it starts from neutral atoms. Every run is a single point at a structure that r²SCAN relaxed in our DFT code, in a cell that a learned potential had quenched. A defect's structure is a minimum from a search about one site. It needn't be the lowest there, nor its charge the stable one. The cell has one defect for about 100 O, and a uniform background cancels any charge. Its O are matched to the perfect film's by the least movement, which also names any vacant site, and a distance from the defect is from the nearest of that site and its H. r²SCAN and LAK are meta-GGAs, and HSE06 is a screened hybrid. A shift is a core electron's binding energy, as XPS sees it, less its element's mean in the perfect cell. An initial-state shift has no hole, and is that of the depth of r²SCAN's 1s level, for the metals too. A shift with the hole comes from the cost in total energy of taking an electron from one atom's O 1s, In 3d, Ga 2p or Zn 2p shell and out of the cell, while the valence electrons relax, without spin, and the atoms and the other core electrons are held. That cost less the 1s level's depth is set against its mean over eight O, or two atoms of that metal, drawn at random from the perfect cell, and the difference is added to the initial-state shift. A defect's cell is aligned with the perfect one on the levels of the half of the atoms that lie furthest from the defect. The atoms described are any hydroxyl's O, the nearest metal to any H on metal and, where electrons are trapped, the nearby metal or pair of metals whose spheres gain most s electrons in r²SCAN. Beside an H, those must also match the metals that hold the electrons in our DFT code. If that leaves no O or no metal, the most changed one is added, which is that within 4 Å whose 1s level the defect moves most, up or down. In, Ga and Zn count as bonded to O within 2.65, 2.35 and 2.5 Å, and to H within 2.45, 2.2 and 2.25, and H to O within 1.3.", "film's_making": "The film is modelled by 7 cubic, periodic and stoichiometric cells of 168 atoms, with no surface and no hydrogen of their own. A learned potential cooled each from a melt, at 10 K/ps from 1,900 to 700 K, at no pressure. 1 more of this film's cells was dropped for beginning to crystallise. r²SCAN relaxed the cells to zero pressure, though a cube keeps a shear stress of about 1 GPa, and aged them: it put a vacancy (neutral, and +2) or a proton at each O, or a hydride beside each metal atom, relaxed, undid that and relaxed again, and kept any form that was over 0.04 eV lower with no O–O or metal–metal bond. A wider search can still find lower ones. A sputtered or ALD film isn't made so, and its structure may differ.", "known_errors": "An initial-state shift can have the wrong sign beside a defect: in our first 450 or so defects, r²SCAN's hole added 0.4 to 1.0 eV at a hydroxyl, and took 0.3 to 1.0 eV from a metal with trapped electrons, 0.2 ± 0.1 from a hydride's metal and 0.1 ± 0.2 from an O beside a vacancy. Beside a charged defect that was alone, with no free carriers, the shifts would be roughly 0.2 eV higher for each positive charge and lower for each negative one, which can be 100% of them, and that isn't added. The few drawn atoms leave the zero of the shifts with a hole unsure by about 0.04 eV, or 8% of a shift of 0.5 eV. In five defects' cells, a cutoff of 600 eV or four k-points moved r²SCAN's shifts by at most 0.01 eV, or 2% of their mean size. Between gases, such shifts were within about 5% of those of PySCF with all electrons, though each metal had only two or three gases. No larger cell was tried, and no second code has repeated a film.", "lab_check": "Against hydroxyls' measured O 1s shifts in eight crystalline hydroxides and oxyhydroxides, r²SCAN's were 14% (0.16 eV) off on average, mostly too small, which passes our bar of 25%. LAK's and HSE06's were 12% off. In amorphous InGaZnO₄, ZnGa₂O₄ and ZnAl₂O₄, seven separations of O 1s from a metal's line, less the same in that metal's own oxide, were 92% (0.23 eV) off in r²SCAN, which misses that bar, though the sources themselves scatter by 0.1 to 0.3 eV. The shifts of metal–metal bonds in GaSe and InSe had the right sign and were 33% too small, but are too few for a test. No shift at a vacancy or a hydride was checked.", "series": "XPS shifts: oxygen vacancies in amorphous In–Ga–Zn oxide (In:Ga:Zn = 3:1:2)", "cell": {"name": "cell 3, site 132", "atoms_with_no_defect": "In36 Ga12 Zn24 O96", "side_Å": 13.04, "film's_density_g/cm³": 6.19}, "charge": "0", "metals_about_the_vacant_site_in_the_perfect_film": "InGaZn2", "atoms_within_4_Å_of_the_defect_or_described_below,_by_their_numbers_in_this_cell,_xyz_in_Å": "the vacant site: 0.00 0.00 0.00; Ga 37: 1.56 0.65 -0.49; Zn 52: -0.22 1.65 0.81; Zn 62: 0.23 -1.79 -1.54; In 2: -1.84 -0.89 1.47; O 159: 1.41 -0.46 -2.07; O 160: -2.80 0.18 0.02; O 115: -1.00 0.90 2.53; O 129: 2.82 0.49 0.80; O 81: -1.39 2.70 -0.52; O 111: 0.47 -3.14 -0.17; O 107: -0.40 -1.85 2.65; In 33: -2.61 1.33 -1.70; O 126: 2.26 2.18 -1.49; O 85: -1.02 1.53 -3.01; In 21: 0.28 2.84 -2.09; O 73: -2.50 -2.57 0.32; O 156: 0.73 3.23 1.42; Zn 56: 0.87 -3.06 1.75; Zn 68: 0.25 -0.30 3.70; O 136: -1.06 -2.88 -2.48", "about_this_form": ["In r²SCAN this form's highest filled level lies 0.3 to 0.7 eV under the conduction edge. ", "The perfect film here is a lower form of the cell, to which the search for this defect led, though the drawn atoms are the first form's."], "atoms": [{"line": "O 1s of atom 111", "is": "the most changed O within 4 Å", "neighbours_(and_how_many_O_each_metal_has)": "Zn at 1.94 Å (3 O), Zn at 1.97 Å (4 O), Zn at 1.99 Å (4 O), Zn at 2.00 Å (4 O)", "from_the_defect_Å": 3.18, "in_the_perfect_film": "Zn at 1.96 Å (4 O), Zn at 1.97 Å (4 O), Zn at 1.98 Å (4 O), Zn at 2.01 Å (4 O)", "moved_from_there_Å": 0.04, "initial-state_shift_in_r²SCAN_eV": 0.27, "of_which_the_change_from_the_perfect_film_eV": 0.28, "shift_with_the_hole_eV": {"r²SCAN": 0.24, "LAK": 0.21, "HSE06": 0.2}}, {"line": "Ga 2p of atom 37", "is": "a metal with a share of the trapped electrons", "neighbours": "O at 1.82, 1.94 and 1.96 Å; nearest metal Zn at 2.42 Å", "from_the_defect_Å": 1.76, "in_the_perfect_film": "O at 1.79, 1.88, 1.90 and 1.90 Å; nearest metal Zn at 2.74 Å", "moved_from_there_Å": 0.27, "s_electrons_gained_in_r²SCAN": 0.1, "initial-state_shift_in_r²SCAN_eV": 0.09, "of_which_the_change_from_the_perfect_film_eV": -0.17, "shift_with_the_hole_eV": {"r²SCAN": -0.56, "LAK": -0.58, "HSE06": -0.63}}, {"line": "Zn 2p of atom 52", "is": "a metal with a share of the trapped electrons", "neighbours": "O at 1.95, 2.03 and 2.06 Å; nearest metal Ga at 2.42 Å", "from_the_defect_Å": 1.85, "in_the_perfect_film": "O at 1.90, 2.00, 2.00 and 2.01 Å; nearest metal Ga at 2.88 Å", "moved_from_there_Å": 0.19, "s_electrons_gained_in_r²SCAN": 0.07, "initial-state_shift_in_r²SCAN_eV": 0.76, "of_which_the_change_from_the_perfect_film_eV": 0.4, "shift_with_the_hole_eV": {"r²SCAN": -0.01, "LAK": -0.06, "HSE06": -0.09}}], "other_atoms_within_4_Å": {"columns": "the atom (and its neighbours), its distance from the defect in Å, its initial-state shift in r²SCAN, and the change in that from the perfect film, in eV", "rows": ["Zn 62 (3 O, was 4 O) 2.37 1.15 0.66", "In 2 (5 O, was 6 O) 2.52 0.22 0.26", "O 159 (GaZn3) 2.55 0.43 0.13", "O 160 (In3) 2.80 -0.50 0.20", "O 115 (InGaZn2) 2.86 0.72 0.11", "O 129 (InGaZn) 2.98 -0.37 -0.24", "O 81 (In2Zn2) 3.08 0.32 -0.16", "O 107 (In2Zn2) 3.26 0.11 0.18", "In 33 (5 O) 3.39 0.01 -0.01", "O 126 (In2GaZn) 3.48 0.37 -0.09", "O 85 (In3) 3.53 -0.47 -0.05", "In 21 (5 O) 3.54 0.45 0.06", "O 73 (In2GaZn) 3.60 -0.28 0.04", "O 156 (In2Zn) 3.60 0.00 -0.10", "Zn 56 (4 O) 3.63 -0.43 0.10", "Zn 68 (4 O) 3.72 0.12 0.10", "O 136 (InZn3) 3.95 0.47 0.15"]}, "initial-state_shifts_in_r²SCAN_of_the_cell's_95_O": {"mean_change_from_the_perfect_film_of_the_12_within_4_Å_eV": 0.04, "greatest_eV": {"here": 0.95, "at_the_same_sites_in_the_perfect_film": 0.93}, "number_over_+0.8_eV": {"here": 1, "at_the_same_sites_in_the_perfect_film": 2}}, "mean_seconds_for_one_hole_on_16_vCPUs,_with_the_last_two_starting_from_r²SCAN's_orbitals": {"the start in PBEsol": 278, "r²SCAN": 453, "LAK": 738, "HSE06": 2612}, "run_times": ["r²SCAN ground state, with core levels and field gradients, in VASP, 2 runs (167 to 168 atoms): 539 to 671 s each on 16 vCPUs (AMD EPYC).", "single points with a core hole in r²SCAN, then LAK, then HSE06, in VASP, 3 runs (167 atoms): 3,768 to 4,572 s each on 16 vCPUs (AMD EPYC, Intel Xeon).", "LAK ground state, with core levels and field gradients, in VASP (167 atoms): 858 s on 16 vCPUs (Intel Xeon).", "HSE06 ground state, with core levels and field gradients, in VASP (167 atoms): 2,706 s on 16 vCPUs (AMD EPYC)."]}